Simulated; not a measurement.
{"formula": "TlMnFeCl6", "space_group": "P312", "property": "effective masses", "method": {"name": "r²SCAN+U+rVV10 without spin–orbit coupling or phonons, as the bare bands' conductivity masses, averaged over each edge's carriers at 300 K", "program": "The DFT code and BoltzTraP2 26.3.1"}, "notes": ["A carrier's mass is the harmonic mean over directions.", "The distance to the next band is the least at one k-point, among the states within 0.1 eV of the edge.", "Spin–orbit coupling on its heavy atoms can change the masses markedly.", "The moments are held in their order, which a real crystal may have lost at 300 K. Another order, even of nearly the same energy, can halve or double a heavy mass.", "Values are capped at 50 mₑ. A heavier mass is only rough, and the interpolation's noise can make it far too light.", "These masses can depend strongly on the U, and with the same U two codes differed by a quarter in one of our tests. Real carriers in such a crystal may hop as small polarons, which are left out.", "The remaining notes are on the crystal's structure and ground state.", "In our tests on five chlorides and bromides, the gap in r²SCAN with a U was up to 1.5 eV too narrow.", "r²SCAN+U+rVV10 can choose the wrong magnetic order, or give one to a crystal that really has none."], "caution": "Some of these results are doubtful; see the notes after them.", "structure": {"cell": {"a": 6.426, "c": 6.827}, "sites": [["Tl", "1a", 0, 0, 0], ["Mn", "1d", "1/3", "2/3", 0.5], ["Fe", "1f", "2/3", "1/3", 0.5], ["Cl", "6l", 0.3804, 0.0149, 0.2954]], "relaxed_in": "r²SCAN+U+rVV10 (U = 1.7 eV on Mn and 2.5 eV on Fe)", "starting_structure": "a calculated one from the Alexandria database"}, "values": {"electron_mass_mₑ": 46, "electron_masses_by_direction_mₑ": {"in the ab plane": 31, "along c": "over 50"}, "electron_density_of_states_mass_mₑ": 21, "effective_density_of_conduction_states_at_300_K_per_cm3": 2.4e+21, "distance_to_the_next_conduction_band_of_its_spin_eV": 0.01, "hole_mass_mₑ": 1.5, "hole_masses_by_direction_mₑ": {"in the ab plane": 1.5, "along c": 1.4}, "hole_density_of_states_mass_mₑ": 2.0, "effective_density_of_valence_states_at_300_K_per_cm3": 7.3e+19, "distance_to_the_next_valence_band_of_its_spin_eV": 0.34}, "ground_state": {"method": "r²SCAN+U+rVV10", "program": "dft", "energy_above_hull_meV_per_atom": 24, "magnetic_order": "antiferromagnetic"}, "notes_on_the_results": {"notes": ["Electrons: 31.2 mₑ in the ab plane and 1300 along c, with a harmonic mean of 46.3. Their density-of-states mass, with all bands and valleys, is 21.2 mₑ. At the edge's own wavevector, the next band of its spin lies 0.09 eV higher. Among the states within 0.1 eV of the edge, that vertical distance falls to about 0.01 eV.", "The magnetic cell is twice as large as the crystal's primitive cell. That folds the bands, so the next band can be the same one, brought from another wavevector.", "The remaining notes are on the crystal's structure and ground state.", "The crystal's relaxation began in space group C2 with 9 atoms in the primitive cell, and ended within 0.03 Å of the higher symmetry of space group P312."], "on_the_method": {"known_error": "We have no test on magnets or on bands as narrow as its electrons', whose masses depend strongly on the functional and the U, and whose real carriers often hop as small polarons."}}, "run_times": {"this_property": ["r²SCAN+U+rVV10 single point with band energies, 6 runs (18 atoms, 96 k-points, spin-polarised): from 25 s (bands at 1 k-point) to 5.7 min (bands at 320 k-points) on 16 vCPUs, summing to 14 min.", "BoltzTraP2, band interpolation and Boltzmann transport (18 atoms, 16 bands, 514 irreducible k-points): 10 s on 4 vCPUs (AMD EPYC).", "Together these used 3.7 vCPU-hours."]}}